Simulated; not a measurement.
{"formula": "RbZnCl3", "space_group": "Cmc2_1", "property": "electric field gradients and quadrupole couplings", "method": {"name": "r²SCAN+rVV10", "program": "dft", "known_error": "In our tests on 74 crystals, 83 quadrupole couplings of various elements lay typically 10% from the measured ones, and within 25% four times in five, though small ones can be far off."}, "notes": ["The gradients are for atoms at rest. Vzz is the tensor's principal value of largest size. A coupling is the size of eQVzz/h, for the isotope's tabulated quadrupole moment Q (Stone, IAEA, INDC(NDS)-0833, 2021). A site's number counts its element's sites in the structure's order.", "The remaining notes are on the crystal's structure and ground state.", "The gap of a halide in r²SCAN+rVV10 is typically 25 to 35% too narrow, by our tests."], "caution": "The crystal's structure or ground state is in some doubt; see the notes after the results.", "values": {"sites": {"Rb": {"Vzz_1e21_V_per_m2": 2.66, "asymmetry": 0.19, "isotope": "87Rb", "quadrupole_coupling_size_MHz": 8.59, "highest_NQR_line_MHz": 4.32}, "Zn": {"Vzz_1e21_V_per_m2": -4.47, "asymmetry": 0.32, "isotope": "67Zn", "quadrupole_coupling_size_MHz": 13.2, "highest_NQR_line_MHz": 3.88}, "Cl1": {"Vzz_1e21_V_per_m2": -9.95, "asymmetry": 0.49, "Vzz_axis": "along a", "isotope": "35Cl", "quadrupole_coupling_size_MHz": 19.7, "highest_NQR_line_MHz": 10.2}, "Cl2": {"Vzz_1e21_V_per_m2": 10.6, "asymmetry": 0.17, "Vzz_axis": "towards a neighbouring Zn", "isotope": "35Cl", "quadrupole_coupling_size_MHz": 21.0, "highest_NQR_line_MHz": 10.5}}}, "structure": {"cell": {"a": 7.265, "b": 12.688, "c": 5.943}, "sites": [["Rb", "4a", 0, 0.1362, 0], ["Zn", "4a", 0, 0.4282, 0.1207], ["Cl", "4a", 0, 0.3992, 0.5062], ["Cl", "8b", 0.2327, 0.1384, 0.5065]], "relaxed_in": "r²SCAN+rVV10", "starting_structure": "a calculated one from the Open Quantum Materials Database"}, "ground_state": {"method": "r²SCAN+rVV10", "program": "dft", "energy_above_hull_meV_per_atom": 5, "magnetic_order": "none"}, "notes_on_the_results": {"notes": ["By Löwdin's projections, Cl1's p orbital along the axis of Vzz holds 1.97 electrons, and the two across it 1.84 each on average; Cl2's p orbital along the axis of Vzz holds 1.80 electrons, and the two across it 1.96 each on average. These counts move charge from anions to cations, so they compare only between sites with like neighbours, and to about 0.03 electron. In our tests an imbalance of under 0.2 electron followed the gradient poorly.", "The remaining notes are on the crystal's structure and ground state.", "The crystal's relaxation moved far from the starting structure.", "The crystal's relaxation began in space group P2_1 with 10 atoms in the primitive cell, and ended within 0.03 Å of the higher symmetry of space group Cmc2_1."]}, "run_times": {"this_property": ["r²SCAN+rVV10 single point with electric field gradients (10 atoms, 150 k-points): 12 s on 16 vCPUs (Intel Xeon).", "r²SCAN+rVV10 single point (10 atoms, 150 k-points): 14 s on 16 vCPUs (Intel Xeon).", "Together these used 6.9 vCPU-minutes."]}}